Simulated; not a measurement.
{"formula": "Tl6SeI4", "space_group": "P4/mnc", "property": "the gap, split-off energies, and Rashba and valley splittings of an insulator", "method": {"name": "a study of the band edges with spin–orbit coupling, starting from the crystal as relaxed in r²SCAN+rVV10", "program": "dft", "settings": {"functional": "r2SCAN"}, "run_in": "r²SCAN with spin–orbit coupling", "as_run": ["The DFT code calculated the crystal again in r²SCAN with spin–orbit coupling, self-consistently and with no atom moved."], "in_general": "The DFT code finds the band edges self-consistently with spin–orbit coupling, on the ground state's structure. A Rashba or other linear coefficient is half the slope at which the spins' branches part, from where time reversal joins them. In r²SCAN, split-off energies lie typically 5% under the measurements in Carrier and Wei (arXiv:cond-mat/0403409). One giant Rashba splitting matches Sakano's photoemission (arXiv:1205.3005). The gaps are too narrow. The DFT code gives the levels and spins. Our own scripts take their differences and slopes, and take the crystal field out of a split-off energy by Hopfield's model."}, "notes": ["The DFT code calculated the crystal again in r²SCAN with spin–orbit coupling, self-consistently and with no atom moved.", "The crystal has an inversion, which with time reversal keeps every level twofold, so no band's spins are split."], "structure": {"cell": {"a": 9.126, "c": 9.696}, "sites": [["Tl", "4e", 0, 0, 0.3064], ["Tl", "8h", 0.1106, 0.3181, 0], ["Se", "2a", 0, 0, 0], ["I", "8g", 0.1632, 0.6632, 0.25]], "relaxed_in": "r²SCAN+rVV10", "starting_structure": "a measured one from the Crystallography Open Database"}, "values": {"band_gap_with_spin–orbit_coupling_in_r²SCAN_in_eV": 1.48, "split-off_energy_of_the_valence_edge_in_r²SCAN_in_eV": null, "spin_splitting_at_the_valence_edge_in_r²SCAN_in_meV": 0, "linear_coefficient_of_the_valence_edge's_spin_splitting_in_r²SCAN_in_eV_Å": 0, "share_of_Rashba's_pattern_in_the_valence_edge's_spins_in_r²SCAN_in_%": 0, "share_of_the_valence_edge's_spins_on_one_axis_in_r²SCAN_in_%": null, "overall_share_of_the_valence_edge's_spins_on_one_axis_in_r²SCAN_in_%": null, "split-off_energy_of_the_conduction_edge_in_r²SCAN_in_eV": null, "spin_splitting_at_the_conduction_edge_in_r²SCAN_in_meV": 0, "linear_coefficient_of_the_conduction_edge's_spin_splitting_in_r²SCAN_in_eV_Å": 0, "share_of_Rashba's_pattern_in_the_conduction_edge's_spins_in_r²SCAN_in_%": 0, "share_of_the_conduction_edge's_spins_on_one_axis_in_r²SCAN_in_%": null, "overall_share_of_the_conduction_edge's_spins_on_one_axis_in_r²SCAN_in_%": null, "valley_splitting_of_the_valence_edge_in_r²SCAN_in_meV": 0}, "notes_on_the_results": {"notes": ["Band gap with the coupling: 1.48 eV, direct, at Γ, against 1.73 eV without it.", "Without the coupling, neither edge is a threefold level that lies clear of the other bands, so no split-off energy is given."]}, "run_times": {"this_calculation": ["r²SCAN single point, 2 runs (22 atoms): 13 s (3×3×3 k-mesh) and 25 s (54 k-points) on 4 vCPUs (AMD EPYC).", "r²SCAN single point with band energies (22 atoms, 3×3×3 k-mesh, bands at 52 k-points): 26 s on 16 vCPUs (AMD EPYC).", "r²SCAN single point with band energies (22 atoms, 3×3×3 k-mesh, bands at 5 k-points): 17 s on 4 vCPUs (AMD EPYC).", "r²SCAN+SOC single point with band energies (22 atoms, 3×3×3 k-mesh, with a search for the band edges over many further k-points): 67 s on 16 vCPUs (Intel Xeon).", "Together these used 28 vCPU-minutes."]}}